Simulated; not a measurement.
{"formula": "CrFe4Pt", "space_group": "F-43m", "property": "optical response and colour of a metal", "method": {"name": "r²SCAN", "program": "dft", "known_error": "In our tests on 21 metals, its reflectance near 633 nm missed the measured one by 4 percentage points in the median, but by 19 to 28 in copper, TiN and AuAl₂, and in an earlier test by 38 in VN."}, "notes": ["The spectrum is that of independent particles, without local fields or spin–orbit coupling. The free electrons' damping isn't calculated, but taken as 0.1 eV. The transitions between bands are smeared by 0.1 eV, and their lifetimes, which would smooth peaks and dips, are left out.", "A reflectance is a flat surface's at normal incidence, and the colour is that of its mirror reflection in daylight. They and ε are means over polarisations. The film is free-standing and has that mean ε, and the sunlight is AM1.5G. The sphere is far smaller than the wavelength, and a value for a range is a mean over photon energy. The dip is the lowest clear local minimum from 390 to 750 nm, and its place is only rough.", "These are the figures of the magnetic order that is given, and can change much with that order. The plasma energy and colour can be far off if the moments are false.", "The lowest plasmon is taken as the first energy at which ε₁ rises through zero with an ε₂ under 2, or under 5 if that zero is sharp.", "The remaining notes are on the crystal's structure and ground state.", "r²SCAN puts the magnetic metals Cr, Fe and Co too low in energy beside many of their compounds, so one that has been made can seem unstable, most of all where that element is among its competing phases.", "r²SCAN can give a metal moments that are too large, or that the real one lacks, and can choose the wrong order."], "structure": {"cell": {"a": 6.759}, "sites": [["Cr", "4a", 0, 0, 0], ["Fe", "16e", 0.625, 0.625, 0.625], ["Pt", "4c", 0.25, 0.25, 0.25]], "relaxed_in": "r²SCAN", "starting_structure": "a calculated one from the Alexandria database"}, "values": {"unscreened_plasma_energy_of_free_electrons_eV": 3.96, "lowest_plasmon_eV": null, "interband_onset_eV": null, "reflectance_percent": {"450 nm": 57, "550 nm": 54, "633 nm": 57, "650 nm": 58}, "permittivity_at_633_nm": {"ε1": -1.9, "ε2": 22}, "dip_in_reflectance": {"wavelength_nm": 530, "reflectance_percent": 54}, "interband_ε2": {"0.5 eV": 24, "0.75 eV": 56, "1 eV": 65, "1.25 eV": 39, "1.5 eV": 36, "2 eV": 22, "3 eV": 19, "5 eV": 7.7}, "plasmonic_quality_−ε1/ε2_at_633_nm": 0.09, "colour_CIELAB": {"L*": 79, "a*": 3, "b*": -2, "C*": 3}, "sunlight_absorbed_by_an_opaque_piece_percent": 39, "daylight_through_a_10_nm_film_percent": 20, "absorption_of_a_small_sphere_in_water_um2_per_um3": {"400 to 700 nm": 12, "700 to 1350 nm": 3.7}, "mean_interband_ε2_from_800_to_2500_nm": 47}, "ground_state": {"method": "r²SCAN", "program": "dft", "energy_above_hull_meV_per_atom": 93, "magnetic_order": "ferrimagnetic"}, "notes_on_the_results": {"notes": ["The mean ε₁ first rises through zero at 0.50 eV, but with an ε₂ of 36 that is too damped to count as a plasmon. The mean ε has no plasmon up to 24 eV.", "Up to 8 eV, the mean ε₂ of the transitions between bands has a local peak of 72 at 0.9 eV. It is already over 1 at 0.3 eV, the lowest energy that is looked at, so no onset is given.", "The absorption of a small sphere of it in water has no strong, clear peak between 0.5 and 5 eV, but rises to 68 μm² per μm³ by 5 eV. The sphere's plasmon needs ε₁ near −3.5 and a small ε₂."]}, "run_times": {"this_property": ["r²SCAN single point with independent-particle optics (6 atoms, 11×11×11 k-mesh, 109 bands, k·p interpolation between the k-points, spin-polarised): 84 s on 4 vCPUs (AMD EPYC)."]}}